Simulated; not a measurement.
{"formula": "Cs4Pr6OsI13", "space_group": "C2/m", "property": "refractive index and optical absorption", "method": {"name": "r²SCAN+rVV10 by independent particles, moved to HSE06's gap, without excitons, local fields, phonons or spin–orbit coupling", "program": "our DFT code", "known_error": "We have no test on magnets or with 4f electrons held in the core, and in our tests on 54 other crystals with direct gaps over 1.2 eV, it missed the refractive index measured below the gap by 3% on average."}, "notes": ["The onsets share the error of HSE06's gap. We have no test on such magnets, and in our tests on 44 magnetic insulators of 3d metals HSE06 missed the measured gap by 0.7 eV on average.", "Coordinates of k are in the reciprocal axes of the conventional cell.", "The remaining notes are on the crystal's structure and ground state.", "Pr is calculated as trivalent, with its 4f electrons held in the core, so their moment and levels are left out. Its PAW file is pslibrary's, regenerated with an added f projector that was set by agreement with VASP.", "The ground state's values with spin–orbit coupling are our DFT code's without it, plus the changes that VASP finds in r²SCAN, since our DFT code can't add it with our PAW files that hold 4f electrons in the core.", "r²SCAN+rVV10 can choose the wrong magnetic order, or give one to a crystal that really has none."], "caution": "Some of these results are doubtful; see the notes after them.", "structure": {"cell": {"a": 14.4, "b": 13.775, "c": 12.367, "beta": 119.82}, "sites": [["Cs", "4g", 0, 0.2856, 0], ["Cs", "4i", 0.3222, 0, 0.2091], ["Pr", "4i", 0.0102, 0, 0.7275], ["Pr", "8j", 0.1602, 0.1452, 0.5852], ["Os", "2c", 0, 0, 0.5], ["I", "2a", 0, 0, 0], ["I", "4h", 0, 0.3304, 0.5], ["I", "4i", 0.3733, 0, 0.7243], ["I", "8j", 0.1663, 0.1668, 0.3259], ["I", "8j", 0.191, 0.164, 0.8623]], "relaxed_in": "r²SCAN+rVV10", "starting_structure": "a calculated one from the Materials Project"}, "values": {"refractive_index_at_long_wavelengths": 2.52, "electronic_permittivity": 6.35, "refractive_index_at_589_nm": 2.47, "refractive_index_at_589_nm_by_polarisation": {"along b": 2.43, "at 6° from a": 2.43, "nearly perpendicular to the ab plane": 2.54}, "birefringence_at_long_wavelengths": 0.284, "birefringence_at_589_nm": 0.109, "abbe_number": null, "onset_of_direct_absorption_at_1_per_μm_eV": 0.55, "onset_above_band_gap_eV": 0.14, "onset_of_direct_absorption_at_10_per_μm_eV": 0.65, "direct_absorption_at_589_nm_per_μm": 4.8, "efficiency_of_an_ideal_solar_cell_0.5_μm_thick_by_direct_absorption_percent": 6.3}, "ground_state": {"method": "r²SCAN+rVV10", "program": "our DFT code", "energy_above_hull_meV_per_atom": 0, "magnetic_order_without_4f_moments": "ferromagnetic", "kind_of_order_is_decided_in_this_method": false}, "notes_on_the_results": {"notes": ["Every transition is moved up by 0.31 eV, which makes the least direct gap 0.53 eV, as in HSE06. The band gap in HSE06 is 0.41 eV, and without a phonon or the flip of a spin nothing is absorbed between the two.", "The transition across r²SCAN+rVV10's least direct gap, at a point near k = (0.67, 0, 0.2), is weak: its Kane energy 2|p|²/m is 0.03 eV, as a mean over polarisations. The first transition at that point whose mean Kane energy is 1 eV or more lies 2.31 eV higher.", "The polarisations' onsets lie close together: their spread, from where one reaches 1 per μm to where all do, is 0.06 eV.", "Up to 8 eV, the mean ε₂, smoothed by 0.1 eV, has peaks of 3.8 at 0.6 eV, 4.9 at 4.2 eV and 5.7 at 6.8 eV.", "Light of 589 nm lies above the direct gap, so the index there is the real part of a complex one, which we haven't tested and which can change fast with the wavelength. The mean index rises by 0.0602 from 656 to 486 nm, for an Abbe number of 24.5, which doesn't count, since the crystal absorbs at or near those wavelengths.", "Sunlight (AM1.5G) offers 66.9 mA/cm² above the band gap of 0.41 eV, of which a film 500 nm thick on a mirror, with no reflection at its front, absorbs 44.2 by direct transitions. With only the radiative loss of a perfect absorber with that gap, a film's efficiency would be 6.3%. That is as uncertain as the absorption near the edge.", "The shift exceeds the gap that it corrects, so the strength of the absorption near the edge is uncertain. Where that absorption is strong, the index is uncertain too, even at long wavelengths. In a magnet one shift for all transitions is crude, and those within an ion's own shell, which colour many such crystals, are missing. If p, d or f levels of Os and I form a band edge, spin–orbit coupling mixes them, which can brighten a weak or forbidden transition, though not one that parity forbids. The 4f electrons of Pr are held in the core, so every transition from or to them is missing, and the real crystal can absorb light below these onsets.", "The remaining notes are on the crystal's structure and ground state.", "The magnetic order is undecided, since a rougher run with opposed spins, which are slight within the atomic spheres, ended near or below parallel spins and wasn't followed up.", "The ground state's band edges weren't searched for again with spin–orbit coupling, so its gap with that may be too wide.", "In r²SCAN+rVV10, a gap as narrow as this crystal's is often half the real one, or less."]}, "run_times": {"this_property": ["Our DFT code, HSE06 single point with band energies, 2 runs (24 atoms, 9 k-points, spin-polarised): 25 min (bands at 5 k-points) and 36 min (bands at 8 k-points) on 32 vCPUs (AMD EPYC).", "Our DFT code, PBEsol+U single point (24 atoms, 4 k-points, spin-polarised): 65 s on 4 vCPUs (AMD EPYC).", "Our DFT code, HSE06 single point (24 atoms, 9 k-points, spin-polarised): 12 min on 32 vCPUs (AMD EPYC).", "Our DFT code, r²SCAN+rVV10 single point with independent-particle optics (24 atoms, 36 k-points, 379 bands, k·p interpolation between the k-points, spin-polarised): 4.5 min on 16 vCPUs (AMD EPYC).", "Our DFT code, r²SCAN+rVV10 single point with independent-particle optics (24 atoms, 36 k-points, 1 k-point for the optics, 69 empty bands, spin-polarised): 2.8 min on 16 vCPUs (AMD EPYC).", "Together these used 41 vCPU-hours."]}}